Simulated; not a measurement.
{"formula": "BiO(IO3)", "space_group": "Pca2_1", "property": "the gap, split-off energies, and Rashba and valley splittings of an insulator", "method": {"name": "a study of the band edges with spin–orbit coupling, starting from the crystal as relaxed in r²SCAN+rVV10", "program": "dft", "settings": {"functional": "r2SCAN"}, "run_in": "r²SCAN with spin–orbit coupling", "as_run": ["The DFT code calculated the crystal again in r²SCAN with spin–orbit coupling, self-consistently and with no atom moved."], "in_general": "The DFT code finds the band edges self-consistently with spin–orbit coupling, on the ground state's structure. A Rashba or other linear coefficient is half the slope at which the spins' branches part, from where time reversal joins them. In r²SCAN, split-off energies lie typically 5% under the measurements in Carrier and Wei (arXiv:cond-mat/0403409). One giant Rashba splitting matches Sakano's photoemission (arXiv:1205.3005). The gaps are too narrow. The DFT code gives the levels and spins. Our own scripts take their differences and slopes, and take the crystal field out of a split-off energy by Hopfield's model."}, "notes": ["The DFT code calculated the crystal again in r²SCAN with spin–orbit coupling, self-consistently and with no atom moved."], "values": {"band_gap_with_spin–orbit_coupling_in_r²SCAN_in_eV": 2.57, "split-off_energy_of_the_valence_edge_in_r²SCAN_in_eV": null, "spin_splitting_at_the_valence_edge_in_r²SCAN_in_meV": 17, "linear_coefficient_of_the_valence_edge's_spin_splitting_in_r²SCAN_in_eV_Å": null, "share_of_Rashba's_pattern_in_the_valence_edge's_spins_in_r²SCAN_in_%": null, "share_of_the_valence_edge's_spins_on_one_axis_in_r²SCAN_in_%": null, "overall_share_of_the_valence_edge's_spins_on_one_axis_in_r²SCAN_in_%": null, "split-off_energy_of_the_conduction_edge_in_r²SCAN_in_eV": null, "spin_splitting_at_the_conduction_edge_in_r²SCAN_in_meV": 44, "linear_coefficient_of_the_conduction_edge's_spin_splitting_in_r²SCAN_in_eV_Å": 0.31, "share_of_Rashba's_pattern_in_the_conduction_edge's_spins_in_r²SCAN_in_%": 8, "share_of_the_conduction_edge's_spins_on_one_axis_in_r²SCAN_in_%": 76, "overall_share_of_the_conduction_edge's_spins_on_one_axis_in_r²SCAN_in_%": 60, "valley_splitting_of_the_valence_edge_in_r²SCAN_in_meV": 0}, "structure": {"cell": {"a": 5.621, "b": 11.016, "c": 5.702}, "sites": [["Bi", "4a", 0.016, 0.1102, 0], ["I", "4a", 0.0021, 0.368, 0.4776], ["O", "4a", 0.1177, 0.2189, 0.3859], ["O", "4a", 0.1531, 0.7017, 0.227], ["O", "4a", 0.2398, 0.001, 0.7359], ["O", "4a", 0.2418, 0.4315, 0.1342]], "relaxed_in": "r²SCAN+rVV10", "starting_structure": "a measured one from the Crystallography Open Database"}, "notes_on_the_results": {"notes": ["Band gap with the coupling: 2.57 eV, indirect, from a point near k = (0.42, 0.42, 0) to a point near k = (0, 0.38, 0), against 2.80 eV without it. Here k is in the reciprocal axes of the conventional cell.", "Without the coupling, neither edge is a threefold level that lies clear of the other bands, so no split-off energy is given.", "Spins at the valence edge: the band's two branches lie 17 meV apart. The edge lies 0.105 Å⁻¹ from the zone-boundary point k = (0.5, 0.5, 0), where time reversal makes them meet, and 11 meV higher than the band there. The mean of the two branches is higher at the edge too, and without the coupling the edge already lies 0.11 Å⁻¹ from that point. So it has been moved by something besides the splitting, and no linear coefficient describes it. Close to that point the band's branches part by 2αk, with α of 0.27 eV Å along [1 0 0] and next to nothing across it, which doesn't count as the edge's.", "Spins at the conduction edge: the band's two branches lie 44 meV apart. The edge lies 0.071 Å⁻¹ from the zone-boundary point k = (0, 0.5, 0), where time reversal makes them meet, and 10 meV lower than the band there. Near that point they part by 2αk, with a linear coefficient α of 0.31 eV Å along [0 1 0], 0.25 along [1 0 0], and next to nothing at right angles to both. The spins turn the opposite way to k as k goes round the point, in Dresselhaus's pattern. Their component along any one axis makes up at most 76% of their squared length, with each direction of k weighted by its splitting squared. But the spin–orbit field that splits the branches keeps less to one axis than the spins do, since they follow it more fully along some axes than along others. The field's share, which is the largest α² over the sum of α² along α's three principal axes, is 60%, and counts as the overall share. Rashba's pattern makes up 8% of the spins' squared length, with the same weights."]}, "run_times": {"this_calculation": ["r²SCAN single point (24 atoms, 24 k-points): 15 s on 4 vCPUs (AMD EPYC).", "r²SCAN single point (24 atoms, 120 k-points): 10 s on 16 vCPUs (AMD EPYC).", "r²SCAN single point with band energies, 3 runs (24 atoms, 24 k-points): from 13 s (bands at 48 k-points) to 21 s (bands at 61 k-points) on 16 vCPUs, summing to 54 s.", "r²SCAN+SOC single point with band energies (24 atoms, 24 k-points, with a search for the band edges over many further k-points): 2.1 min on 16 vCPUs (AMD EPYC).", "Together these used 52 vCPU-minutes."]}}